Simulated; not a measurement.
{"formula": "RbYTiS4", "space_group": "P2_1/m", "property": "refractive index and optical absorption", "method": {"name": "r²SCAN+rVV10 by independent particles, moved to HSE06's gap, without excitons, local fields, phonons or spin–orbit coupling", "program": "dft", "known_error": "In our tests on 54 crystals with direct gaps over 1.2 eV, it missed the refractive index measured below the gap by 3% on average, while Abbe numbers were about a quarter too high, and absorption near the edge was often only half the measured."}, "notes": ["The onsets share the error of HSE06's gap. In our tests on 150 semiconductors to which it gave 1 to 4 eV, HSE06 missed the measured gap by 0.3 eV on average, and was up to about 1 eV too narrow in ionic ones.", "Coordinates of k are in the reciprocal axes of the conventional cell.", "The remaining notes are on the crystal's structure and ground state.", "The gap in r²SCAN+rVV10 is typically 20 to 30% too narrow, by our tests."], "values": {"refractive_index_at_long_wavelengths": 2.27, "electronic_permittivity": 5.17, "refractive_index_at_589_nm": 2.43, "refractive_index_at_589_nm_by_polarisation": {"perpendicular to the ab plane": 2.35, "along b": 2.41, "along a": 2.52}, "birefringence_at_long_wavelengths": 0.124, "birefringence_at_589_nm": 0.165, "abbe_number": 10, "onset_of_direct_absorption_at_1_per_μm_eV": 3.22, "onset_above_band_gap_eV": 0.17, "onset_of_direct_absorption_at_10_per_μm_eV": 3.34, "direct_absorption_at_589_nm_per_μm": 0, "efficiency_of_an_ideal_solar_cell_0.5_μm_thick_by_direct_absorption_percent": 2.8}, "structure": {"cell": {"a": 6.561, "b": 6.679, "c": 8.972, "beta": 108.9}, "sites": [["Rb", "2e", 0.2382, 0.25, 0.4414], ["Y", "2e", 0.2832, 0.25, 0.9522], ["Ti", "2e", 0.7295, 0.25, 0.8299], ["S", "2e", 0.934, 0.25, 0.6738], ["S", "2e", 0.9462, 0.25, 0.0765], ["S", "4f", 0.4906, 0.5052, 0.7969]], "relaxed_in": "r²SCAN+rVV10", "starting_structure": "a calculated one from the Alexandria database"}, "ground_state": {"method": "r²SCAN+rVV10", "program": "dft", "energy_above_hull_meV_per_atom": 40, "magnetic_order": "none"}, "notes_on_the_results": {"notes": ["Every transition is moved up by 0.66 eV, which makes the least direct gap 3.06 eV, as in HSE06. That is also its band gap, to within 0.02 eV.", "The transition across r²SCAN+rVV10's least direct gap, at a point near k = (0.33, 0, 0), is weak: its Kane energy 2|p|²/m is 0.01 eV, as a mean over polarisations. The first transition at that point whose mean Kane energy is 1 eV or more lies 0.82 eV higher.", "Some polarisation reaches 1 per μm at 3.16 eV, and at 3.45 eV all of them do, a spread of 0.29 eV. The first polarisation lies along b and the last at 42° from c, 90° apart.", "Up to 10 eV, the mean ε₂, smoothed by 0.1 eV, has peaks of 7.8 at 4.8 eV and 5.5 at 6.0 eV.", "Sunlight (AM1.5G) offers 1.6 mA/cm² above the band gap of 3.04 eV, of which a film 500 nm thick on a mirror, with no reflection at its front, absorbs 1.1. With only the radiative loss of a perfect absorber with that gap, a film's efficiency would be 2.8%."]}, "run_times": {"this_property": ["HSE06 single point with band energies (14 atoms, 24 k-points, bands at 6 k-points): 19 s on 16 vCPUs (Intel Xeon).", "r²SCAN+rVV10 single point with independent-particle optics (14 atoms, 54 k-points, 143 bands, k·p interpolation between the k-points): 2.0 min on 4 vCPUs (Intel Xeon).", "r²SCAN+rVV10 single point with independent-particle optics (14 atoms, 54 k-points, 1 k-point for the optics, 46 empty bands): 47 s on 4 vCPUs (Intel Xeon).", "Together these used 16 vCPU-minutes."]}}